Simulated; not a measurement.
{"material": "amorphous SiO₂/largely crystalline HfO₂ with an oxide layer of 75% Tc and 25% B", "family": "dipole layers between amorphous silica and largely crystalline hafnia", "design": {"dopant": "B", "codopant": "Tc", "share": 75}, "added_cations_1e14_per_cm2": {"B": 1.81, "Tc": 5.44}, "method": "Learned potentials made this structure. NEP89 quenched the two films, and PET-MAD relaxed them, and then, with every mass set to 25 u, melted the middle of the stack at 5000 K, held it at 3200 K for 4.5 ps, cooled it to 1400 K in 9 ps and then to 100 K, and relaxed it. r²SCAN at 500 eV (PAW, Γ point, dipole correction) then relaxed it for up to 12 steps, towards 0.12 eV/Å. Atoms tagged 0 stayed where the potentials put them, and those tagged 2 moved as one body. The undoped stacks' and crystalline oxides' values were calculated beforehand in the DFT code, with the same PAW files. A threshold shift is the vacuum step of a blank, which is the same stack with a layer of HfO₂, less this stack's. In trials with Tc alone, no chain of bonds joined the silica to the hafnia in 8 of 11 cells. The shift of such a cell is that of two separate faces with the oxide between them, and not of a bonded gate stack.", "check_against_measurements": "This method missed its check: for six elements, differences between mean shifts were 0.32 V off, where 0.25 was allowed and predicting no change gives 0.44. That supports a large change's direction, and not its size. The other quantities are unchecked. No measured shift was compared for B. No measured shift was compared for Tc.", "limits": "There is no silicon channel, gate metal or fixed charge, and the layer was put at the interface by hand. The potentials have no explicit long-range electrostatics. PET-MAD's energies favour large dipoles more than r²SCAN's do, so it probably exaggerates differences between layers. The slab's free faces can set its gap. The melt's height is fixed by an assumed volume for each oxide, which the added thickness mostly repeats.", "note": "This is one small glass. Its step scatters from glass to glass by 0.6 to 1.2 V, depending on the layer, so only the mean of many is a prediction. A state's shares are as the DFT code divides it among the atoms, and another division would give other shares.", "zero_of_the_shifts": "The blank only adds HfO₂ to HfO₂, which should shift nothing, yet its vacuum step lies 0.26 ± 0.05 V from that of the stack with no layer, for an unknown cause. So the zero of these shifts is unsure by about that much, and those from the blank were mostly more negative than the measured ones.", "r2SCAN": {"vacuum_step_hafnia_less_silica_eV": -2.066, "slab_gap_eV": 1.772, "highest_filled_state_shares": {"O": 0.89, "Si": 0.0, "Hf": 0.0, "Tc": 0.01, "B": 0.09}, "lowest_empty_state_shares": {"O": 0.49, "Si": 0.0, "Hf": 0.02, "Tc": 0.49, "B": 0.0}, "threshold_shift_V": 0.122, "largest_force_left_eV_per_angstrom": 1.166, "dopants": {"B": {"effective_coordination_number": 2.95, "oxygen_bond_angstrom": 1.369, "share_of_its_oxygens_on_Si": 0.17, "share_of_its_oxygens_on_Hf": 0.67}, "Tc": {"effective_coordination_number": 3.87, "oxygen_bond_angstrom": 1.722, "share_of_its_oxygens_on_Si": 0.0, "share_of_its_oxygens_on_Hf": 0.54}}, "Si_O_Si_bridges": 47, "oxygens_on_one_Si": 2, "O_O_bonds": 0}, "structure_from_the_learned_potentials": {"cell_angstrom": [10.5, 10.5, 32.0], "elements": "O O O O O Si Si O Si Si Si Si O O O O O O Si O O O Si O Si Si O Si Si O O O O O O Si O O O O Si O O O O Si Si Si O O O Si Si Si O O O O O O O Si O O O Si O O Si Si O O Hf Hf O Hf Hf O Hf O O O O O Hf O O O O Hf O O Hf Hf Hf Hf Hf O Hf O O Hf Hf O O O O O O O O Hf O O Hf O Hf O O O O O Hf O O Hf O O O O O Hf O O O O Hf O Hf O O O Hf O Tc O Tc O O O O O Tc O B O O Tc O O O O Tc O O O O O O B O O O O Tc O", "tags": "11100010101011010011110001001100010111001110101101010011110111000111000021212112221112111112212111112221211122222222222121111112212221112112122211111111111111111111111111111111", "positions_angstrom": [[7.416, 0.752, 10.079], [1.363, 7.781, 10.061], [9.731, 8.681, 12.881], [3.056, 2.138, 5.537], [9.836, 2.84, 7.83], [6.588, 8.017, 8.786], [9.554, 7.087, 12.553], [6.633, 6.939, 7.582], [2.83, 8.234, 9.586], [5.746, 5.693, 7.094], [5.585, 3.615, 11.531], [9.728, 3.36, 6.275], [9.42, 9.668, 10.586], [1.591, 2.866, 11.982], [7.892, 8.933, 8.632], [2.733, 0.603, 11.502], [4.562, 0.267, 6.704], [6.863, 2.815, 7.77], [6.575, 6.596, 11.711], [10.032, 7.059, 20.39], [6.58, 2.494, 12.207], [6.597, 7.348, 10.262], [1.737, 2.535, 6.37], [1.404, 1.349, 7.447], [3.181, 6.99, 6.95], [0.857, 6.236, 10.242], [0.522, 5.616, 8.779], [4.098, 9.515, 7.571], [9.474, 10.086, 12.143], [3.911, 9.357, 13.214], [2.936, 9.624, 8.722], [5.341, 8.984, 8.46], [10.031, 4.957, 6.4], [0.21, 0.622, 12.342], [1.696, 6.51, 6.549], [1.299, 1.397, 11.413], [3.786, 8.299, 10.862], [2.132, 4.799, 13.604], [3.284, 7.019, 8.584], [5.412, 4.876, 8.456], [4.0, 0.276, 12.462], [0.674, 1.567, 9.92], [6.379, 5.006, 11.473], [1.871, 3.975, 7.139], [4.069, 3.885, 12.061], [6.883, 3.196, 6.175], [1.664, 6.324, 13.966], [2.462, 4.212, 12.135], [3.531, 8.483, 6.448], [2.556, 7.207, 12.922], [0.426, 2.668, 5.415], [3.898, 7.936, 12.438], [5.512, 3.273, 8.57], [0.095, 1.511, 8.402], [10.017, 6.446, 11.121], [7.946, 6.808, 12.563], [1.954, 5.256, 10.969], [0.056, 6.419, 13.645], [6.562, 4.777, 6.045], [5.415, 0.277, 11.682], [8.047, 0.294, 12.539], [8.49, 10.208, 9.397], [9.449, 0.382, 8.304], [4.343, 6.039, 6.37], [8.344, 2.953, 5.567], [6.877, 0.982, 11.624], [5.396, 2.885, 10.093], [5.3, 7.142, 12.552], [0.892, 5.282, 7.24], [4.426, 1.811, 6.328], [4.299, 2.592, 7.751], [5.72, 2.302, 5.48], [7.32, 1.768, 26.155], [0.298, 2.704, 22.517], [2.067, 0.624, 26.575], [0.277, 8.148, 22.384], [3.819, 1.775, 26.155], [5.594, 9.395, 22.915], [2.092, 6.378, 17.419], [2.064, 5.878, 26.583], [0.316, 3.028, 24.576], [9.067, 8.318, 26.524], [3.908, 6.363, 20.986], [1.835, 6.849, 22.308], [3.771, 2.62, 22.544], [5.571, 0.624, 26.578], [8.689, 3.866, 16.528], [6.033, 4.055, 16.044], [2.042, 1.53, 22.492], [7.322, 2.569, 22.57], [5.527, 1.567, 22.546], [0.314, 5.553, 24.768], [3.814, 7.028, 26.152], [2.182, 0.022, 21.066], [9.067, 9.686, 25.046], [5.64, 5.314, 21.276], [7.271, 7.941, 22.401], [5.459, 4.109, 22.903], [8.937, 5.239, 21.241], [9.11, 9.613, 22.739], [9.064, 5.876, 26.585], [0.316, 1.771, 26.156], [5.568, 9.689, 25.05], [3.868, 9.323, 21.02], [5.566, 5.88, 26.582], [2.037, 9.385, 22.887], [0.057, 5.877, 16.912], [7.27, 6.398, 20.952], [7.319, 0.303, 24.757], [5.566, 3.066, 26.53], [9.068, 3.063, 26.538], [2.066, 9.692, 25.046], [2.063, 8.319, 26.518], [0.316, 8.279, 24.565], [7.317, 7.025, 26.155], [0.316, 0.306, 24.76], [9.066, 4.435, 25.063], [7.326, 3.026, 24.576], [5.563, 8.32, 26.524], [0.286, 4.182, 21.104], [3.817, 8.28, 24.566], [5.11, 6.472, 15.133], [2.135, 5.246, 21.056], [8.996, 2.263, 19.172], [9.135, 6.897, 22.627], [5.778, 10.462, 21.103], [3.807, 2.386, 18.019], [7.321, 8.275, 24.568], [3.816, 5.552, 24.769], [5.57, 6.84, 22.75], [3.82, 0.306, 24.762], [5.567, 4.44, 25.06], [2.068, 3.066, 26.53], [1.685, 5.629, 19.204], [9.063, 4.092, 22.956], [6.23, 6.321, 17.619], [0.315, 7.027, 26.152], [3.897, 1.35, 20.659], [3.81, 7.903, 22.432], [9.065, 0.619, 26.576], [3.853, 9.729, 16.412], [7.318, 5.552, 24.768], [2.064, 4.439, 25.059], [3.818, 3.028, 24.573], [9.8, 4.468, 17.619], [2.136, 4.068, 22.92], [5.283, 5.49, 16.491], [5.36, 9.849, 18.765], [9.003, 4.943, 19.106], [9.24, 9.91, 19.403], [0.55, 3.346, 17.795], [3.609, 5.113, 17.108], [4.642, 2.687, 19.416], [7.709, 0.799, 21.528], [4.705, 1.396, 14.801], [6.059, 1.705, 19.521], [6.955, 8.952, 20.775], [10.189, 1.087, 19.183], [3.545, 7.667, 18.163], [0.012, 0.641, 17.594], [0.808, 8.196, 18.05], [5.378, 4.273, 19.281], [3.873, 9.392, 18.044], [5.336, 1.41, 15.841], [0.818, 9.107, 20.629], [2.586, 10.24, 18.808], [7.34, 3.894, 21.09], [2.007, 6.758, 15.456], [4.023, 1.396, 13.678], [9.0, 0.5, 22.155], [10.164, 0.899, 21.313], [8.702, 7.659, 18.179], [1.259, 1.638, 19.744], [3.656, 3.751, 20.837], [9.947, 8.275, 19.097], [9.104, 1.575, 23.161]]}, "structure_after_r2SCAN": {"cell_angstrom": [10.5, 10.5, 32.0], "elements": "O O O O O Si Si O Si Si Si Si O O O O O O Si O O O Si O Si Si O Si Si O O O O O O Si O O O O Si O O O O Si Si Si O O O Si Si Si O O O O O O O Si O O O Si O O Si Si O O Hf Hf O Hf Hf O Hf O O O O O Hf O O O O Hf O O Hf Hf Hf Hf Hf O Hf O O Hf Hf O O O O O O O O Hf O O Hf O Hf O O O O O Hf O O Hf O O O O O Hf O O O O Hf O Hf O O O Hf O Tc O Tc O O O O O Tc O B O O Tc O O O O Tc O O O O O O B O O O O Tc O", "tags": "11100010101011010011110001001100010111001110101101010011110111000111000021212112221112111112212111112221211122222222222121111112212221112112122211111111111111111111111111111111", "positions_angstrom": [[7.404, 0.752, 10.077], [1.318, 7.806, 10.021], [9.688, 8.668, 12.876], [3.056, 2.138, 5.537], [9.836, 2.84, 7.83], [6.588, 8.017, 8.786], [9.473, 7.09, 12.502], [6.633, 6.939, 7.582], [2.805, 8.231, 9.58], [5.746, 5.693, 7.094], [5.54, 3.605, 11.531], [9.728, 3.36, 6.275], [9.404, 9.675, 10.592], [1.53, 2.886, 11.944], [7.892, 8.933, 8.632], [2.74, 0.638, 11.54], [4.562, 0.267, 6.704], [6.863, 2.815, 7.77], [6.489, 6.597, 11.706], [9.431, 6.182, 20.304], [6.55, 2.491, 12.194], [6.535, 7.361, 10.269], [1.737, 2.535, 6.37], [1.404, 1.349, 7.447], [3.181, 6.99, 6.95], [0.808, 6.27, 10.226], [0.522, 5.616, 8.779], [4.098, 9.515, 7.571], [9.458, 10.086, 12.146], [3.881, 9.351, 13.225], [2.936, 9.624, 8.722], [5.341, 8.984, 8.46], [10.031, 4.957, 6.4], [0.21, 0.604, 12.348], [1.696, 6.51, 6.549], [1.288, 1.392, 11.415], [3.688, 8.249, 10.912], [2.083, 4.768, 13.596], [3.284, 7.019, 8.584], [5.412, 4.876, 8.456], [4.003, 0.273, 12.488], [0.671, 1.541, 9.921], [6.319, 5.005, 11.472], [1.871, 3.975, 7.139], [4.011, 3.874, 12.032], [6.883, 3.196, 6.175], [1.522, 6.254, 13.979], [2.413, 4.218, 12.11], [3.531, 8.483, 6.448], [2.475, 7.24, 13.09], [0.426, 2.668, 5.415], [3.813, 7.909, 12.492], [5.512, 3.273, 8.57], [0.095, 1.511, 8.402], [9.937, 6.493, 11.055], [7.866, 6.823, 12.544], [1.902, 5.32, 11.003], [-0.056, 6.343, 13.563], [6.562, 4.777, 6.045], [5.411, 0.254, 11.694], [8.038, 0.307, 12.54], [8.485, 10.213, 9.393], [9.449, 0.382, 8.304], [4.343, 6.039, 6.37], [8.344, 2.953, 5.567], [6.862, 0.981, 11.62], [5.373, 2.882, 10.09], [5.22, 7.108, 12.588], [0.892, 5.282, 7.24], [4.426, 1.811, 6.328], [4.299, 2.592, 7.751], [5.72, 2.302, 5.48], [6.682, 0.885, 26.105], [-0.336, 1.856, 22.467], [1.429, -0.259, 26.525], [-0.347, 7.298, 22.325], [3.181, 0.891, 26.105], [4.957, 8.516, 22.866], [1.616, 5.603, 17.328], [1.426, 4.995, 26.533], [-0.321, 2.144, 24.526], [8.429, 7.434, 26.474], [3.281, 5.533, 20.961], [1.188, 5.991, 22.235], [3.131, 1.755, 22.496], [4.934, -0.259, 26.528], [8.023, 3.252, 16.343], [5.3, 3.618, 15.02], [1.398, 0.67, 22.429], [6.683, 1.71, 22.518], [4.883, 0.703, 22.504], [-0.323, 4.67, 24.718], [3.177, 6.145, 26.102], [1.567, -0.837, 21.005], [8.43, 8.802, 24.996], [5.001, 4.466, 21.235], [6.65, 7.068, 22.352], [4.842, 3.235, 22.858], [8.305, 4.366, 21.148], [8.471, 8.753, 22.694], [8.427, 4.993, 26.535], [-0.322, 0.888, 26.106], [4.93, 8.806, 25.0], [3.246, 8.479, 20.977], [4.929, 4.997, 26.532], [1.412, 8.521, 22.836], [-0.366, 5.024, 16.765], [6.643, 5.532, 20.9], [6.682, -0.58, 24.707], [4.928, 2.183, 26.48], [8.43, 2.179, 26.488], [1.428, 8.808, 24.996], [1.426, 7.436, 26.468], [-0.322, 7.396, 24.516], [6.68, 6.142, 26.105], [-0.322, -0.577, 24.71], [8.429, 3.552, 25.013], [6.688, 2.142, 24.526], [4.925, 7.437, 26.474], [-0.331, 3.336, 21.044], [3.18, 7.397, 24.516], [4.468, 6.227, 15.124], [1.519, 4.4, 20.983], [8.367, 1.363, 19.096], [8.524, 6.03, 22.543], [5.156, 9.605, 21.057], [3.2, 1.513, 17.969], [6.684, 7.392, 24.518], [3.178, 4.669, 24.719], [4.949, 5.967, 22.707], [3.182, -0.577, 24.712], [4.929, 3.557, 25.01], [1.431, 2.182, 26.48], [1.206, 4.778, 19.104], [8.426, 3.228, 22.882], [5.825, 5.203, 17.227], [-0.323, 6.144, 26.102], [3.256, 0.536, 20.591], [3.186, 7.052, 22.386], [8.428, -0.264, 26.526], [3.407, 9.052, 16.367], [6.681, 4.669, 24.719], [1.426, 3.555, 25.009], [3.181, 2.145, 24.523], [9.214, 3.681, 17.428], [1.495, 3.199, 22.867], [4.7, 4.839, 16.044], [4.79, 9.09, 18.783], [8.495, 4.098, 18.977], [8.583, 8.984, 19.369], [-0.194, 2.416, 17.567], [3.092, 4.362, 16.784], [4.034, 1.871, 19.359], [7.066, -0.065, 21.496], [4.602, 1.181, 14.925], [5.467, 0.931, 19.5], [6.311, 8.082, 20.737], [9.56, 0.194, 19.171], [3.073, 6.906, 18.082], [-0.64, -0.316, 17.598], [0.248, 7.333, 18.03], [4.701, 3.481, 19.193], [3.343, 8.648, 17.974], [5.05, 0.932, 16.033], [0.198, 8.27, 20.573], [1.996, 9.395, 18.743], [6.707, 3.032, 21.022], [1.612, 6.464, 15.566], [4.08, 1.356, 13.734], [8.356, -0.362, 22.115], [9.506, 0.043, 21.262], [8.147, 6.739, 18.054], [0.622, 0.787, 19.7], [3.072, 2.936, 20.817], [9.344, 7.389, 19.006], [8.473, 0.713, 23.121]]}, "run_times": ["melt and quench of 2 cells with the learned potential PET-MAD, 64 runs (176 atoms): 3,810 to 7,221 s each on 4 vCPUs (AMD EPYC).", "r²SCAN relaxation, 127 runs (176 atoms): 197 to 989 s each on 16 vCPUs (AMD EPYC, Intel Xeon).", "HSE06 single point, 3 runs (176 atoms): 1,290 to 1,454 s each on 16 vCPUs (AMD EPYC, Intel Xeon)."]}